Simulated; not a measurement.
{"formula": "RbCuInF6", "space_group": "Imma", "property": "refractive index and optical absorption", "method": {"name": "r²SCAN by independent particles, moved to HSE06's gap, without excitons, local fields, phonons or spin–orbit coupling", "program": "dft", "known_error": "We have no test on magnets, and in our tests on 54 other crystals with direct gaps over 1.2 eV, it missed the refractive index measured below the gap by 3% on average."}, "notes": ["Spin–orbit coupling, which is left out, may change the gap and this spectrum.", "The onsets share the error of HSE06's gap. In our tests on 44 magnetic insulators of 3d metals, HSE06 missed the measured gap, mostly an edge of absorption, by 0.7 eV on average, and was usually too wide.", "Coordinates of k are in the reciprocal axes of the conventional cell.", "The remaining notes are on the crystal's structure and ground state.", "r²SCAN can choose the wrong magnetic order, or give one to a crystal that really has none."], "caution": "Some of these results are doubtful; see the notes after them.", "values": {"refractive_index_at_long_wavelengths": 1.42, "electronic_permittivity": 2.01, "refractive_index_at_589_nm": 1.43, "refractive_index_at_589_nm_by_polarisation": {"along a": 1.46, "along b": 1.41, "along c": 1.41}, "birefringence_at_long_wavelengths": 0.051, "birefringence_at_589_nm": 0.055, "abbe_number": 70, "onset_of_direct_absorption_at_1_per_μm_eV": 4.64, "onset_above_band_gap_eV": 0.16, "onset_of_direct_absorption_at_10_per_μm_eV": 6.11, "direct_absorption_at_589_nm_per_μm": 0, "efficiency_of_an_ideal_solar_cell_0.5_μm_thick_by_direct_absorption_percent": 0.0}, "structure": {"cell": {"a": 7.139, "b": 7.782, "c": 10.969}, "sites": [["Rb", "4e", 0, 0.25, 0.5623], ["Cu", "4c", 0.25, 0.25, 0.25], ["In", "4a", 0, 0, 0], ["F", "4e", 0, 0.25, 0.2955], ["F", "4e", 0, 0.25, 0.9256], ["F", "16j", 0.2169, 0.0616, 0.1164]], "relaxed_in": "r²SCAN", "starting_structure": "a calculated one from the Alexandria database"}, "ground_state": {"method": "r²SCAN", "program": "dft", "energy_above_hull_meV_per_atom": 37, "magnetic_order": "antiferromagnetic"}, "notes_on_the_results": {"notes": ["Every transition is moved up by 3.32 eV, which makes the least direct gap 4.54 eV, as in HSE06. The band gap in HSE06 is 4.47 eV, and without phonons nothing is absorbed between the two.", "The transition across r²SCAN's least direct gap, at the zone-boundary point k = (0.5, 0, 0.5), is forbidden or nearly so: its Kane energy 2|p|²/m is under 0.01 eV. No transition at that point up to 3.0 eV higher has a mean Kane energy of 1 eV.", "The polarisations' onsets lie close together: their spread, from where one reaches 1 per μm to where all do, is 0.05 eV.", "Up to 12 eV, the mean ε₂, smoothed by 0.1 eV, has 5 peaks, of which the lowest in energy and the most prominent are 0.16 at 5.4 eV, 0.86 at 6.2 eV, 0.56 at 8.1 eV and 0.91 at 10.7 eV.", "The shift exceeds the gap that it corrects, so the strength of the absorption near the edge is uncertain. Where that absorption is strong, the index is uncertain too, even at long wavelengths. In a magnet one shift for all transitions is crude, and those within an ion's own shell, which colour many such crystals, are missing.", "The remaining notes are on the crystal's structure and ground state.", "Without a U, the gap in r²SCAN of a compound with moments on an open d shell can be several times too narrow."]}, "run_times": {"this_property": ["HSE06 single point with band energies (18 atoms, 3×3×3 k-mesh, bands at 6 k-points, spin-polarised): 82 s on 16 vCPUs (Intel Xeon).", "r²SCAN single point with independent-particle optics (18 atoms, 128 k-points, 145 bands, k·p interpolation between the k-points, spin-polarised): 74 s on 16 vCPUs (Intel Xeon).", "r²SCAN single point with independent-particle optics (18 atoms, 128 k-points, 1 k-point for the optics, 25 empty bands, spin-polarised): 58 s on 16 vCPUs (Intel Xeon).", "Together these used 57 vCPU-minutes."]}}